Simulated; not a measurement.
{"formula": "Cr6AlGe", "space_group": "Pm-3", "property": "plasma frequency and Fermi velocity", "method": {"name": "r²SCAN", "program": "The DFT code and BoltzTraP2 26.3.1", "known_error": "In our tests on 28 metals, its plasma frequencies missed the measured ones by 13% in the median and were mostly too high, most of all in the magnets Fe and FeSn, at 1.7 and 2.6 times the measured."}, "notes": ["BoltzTraP2 interpolated the bands from 342 irreducible k-points. The sums over the Fermi surface are at 300 K, without spin–orbit coupling, averaged over magnetic domains. The plasma frequency is Drude's, unscreened. All electrons are taken to have one mean free path λ, which isn't calculated. Correlations that make electrons heavier are left out.", "These are the figures of the magnetic order that is given, and can change much with that order.", "The remaining notes are on the crystal's structure and ground state.", "r²SCAN puts the magnetic metals Cr, Fe and Co too low in energy beside many of their compounds, so one that has been made can seem unstable, most of all where that element is among its competing phases.", "r²SCAN can give a metal moments that are too large, or that the real one lacks, and can choose the wrong order."], "caution": "The crystal's structure or ground state is in some doubt; see the notes after the results.", "values": {"plasma_frequency_eV": 2.17, "rms_fermi_velocity_1e5_m_per_s": 2.5, "resistivity_times_mean_free_path_1e-16_ohm_m2": 27.8}, "structure": {"cell": {"a": 4.715}, "sites": [["Cr", "6f", 0.25, 0, 0.5], ["Al", "1a", 0, 0, 0], ["Ge", "1b", 0.5, 0.5, 0.5]], "relaxed_in": "r²SCAN", "starting_structure": "a guess, made by putting other elements into another crystal's structure, and relaxing or resizing it with learned potentials"}, "ground_state": {"method": "r²SCAN", "program": "dft", "energy_above_hull_meV_per_atom": 99, "magnetic_order": "antiferromagnetic"}, "notes_on_the_results": {"notes": ["On their own k-mesh, these sums have 0.38 states per eV and atom at the Fermi level.", "The remaining notes are on the crystal's structure and ground state.", "In its magnetic order, a distortion strains the crystal by up to 1.1%, which is averaged out in the structure that is given."]}, "run_times": {"this_property": ["r²SCAN single point with band energies, 3 runs (8 atoms, 864 k-points, spin-polarised): from 20 s (bands at 120 k-points) to 32 s (bands at 320 k-points) on 16 vCPUs (AMD EPYC), summing to 81 s.", "BoltzTraP2, band interpolation and Boltzmann transport, 2 runs (8 atoms, 12 bands): 4 s (120 irreducible k-points) and 5 s (342 irreducible k-points) on 4 vCPUs (AMD EPYC).", "Together these used 22 vCPU-minutes."]}}